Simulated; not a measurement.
{"material": "amorphous SiO₂/largely crystalline HfO₂ with an oxide layer of 50% Gd and 50% P", "family": "dipole layers between amorphous silica and largely crystalline hafnia", "design": {"dopant": "P", "codopant": "Gd", "share": 50}, "added_cations_1e14_per_cm2": {"Gd": 3.63, "P": 3.63}, "method": "Learned potentials made this structure. NEP89 quenched the two films, and PET-MAD relaxed them, and then, with every mass set to 25 u, melted the middle of the stack at 5000 K, held it at 3200 K for 4.5 ps, cooled it to 1400 K in 9 ps and then to 100 K, and relaxed it. r²SCAN in VASP at 420 eV (PAW, Γ point, dipole correction) then relaxed it for up to 12 steps, towards 0.12 eV/Å. Atoms tagged 0 stayed where the potentials put them, and those tagged 2 moved as one body. A threshold shift is the vacuum step of a blank, which is the same stack with a layer of HfO₂, less this stack's. The learned potential is poor for open 4f shells, so it melted Y in place of Gd, and only the DFT relaxation tells the two apart. There Gd is trivalent, with its 4f electrons held in the core, so their levels are left out of the gap. In trials with P alone, no chain of bonds joined the silica to the hafnia in 3 of 16 cells. The shift of such a cell is that of two separate faces with the oxide between them, and not of a bonded gate stack. Our DFT code has no PAW file of Eu, Gd or Yb with 4f in the core, so VASP calculated these cells. The undoped ones are our DFT code's.", "check_against_measurements": "This method missed its check: for six elements, differences between mean shifts were 0.32 V off, where 0.25 was allowed and predicting no change gives 0.44. That supports a large change's direction, and not its size. The other quantities are unchecked. Measured with Gd alone, in other stacks: about −0.35 V from a cap of unknown dose, though +0.11 V without the gate's silicon overlayer (Caraveo-Frescas et al., Applied Physics Letters, 2012). No measured shift was compared for P.", "limits": "There is no silicon channel, gate metal or fixed charge, and the layer was put at the interface by hand. The potentials have no explicit long-range electrostatics. PET-MAD's energies favour large dipoles more than r²SCAN's do, so it probably exaggerates differences between layers. The slab's free faces can set its gap. The melt's height is fixed by an assumed volume for each oxide, which the added thickness mostly repeats.", "note": "This is one small glass. Its step scatters from glass to glass by 0.6 to 1.2 V, depending on the layer, so only the mean of many is a prediction. A state's shares are of its weight inside VASP's PAW spheres, and another division would give other shares.", "zero_of_the_shifts": "The blank only adds HfO₂ to HfO₂, which should shift nothing, yet its vacuum step lies 0.26 ± 0.05 V from that of the stack with no layer, for an unknown cause. So the zero of these shifts is unsure by about that much, and those from the blank were mostly more negative than the measured ones.", "threshold_shift_of_all_cells_V": {"mean": -0.364, "standard_error": 0.089, "cells": 127, "mean_from_the_stack_with_no_layer": -0.092}, "r2SCAN": {"vacuum_step_hafnia_less_silica_eV": -1.739, "slab_gap_eV": 3.169, "highest_filled_state_shares": {"O": 0.9, "Si": 0.0, "Hf": 0.04, "P": 0.0, "Gd": 0.06}, "lowest_empty_state_shares": {"O": 0.2, "Si": 0.0, "Hf": 0.8, "P": 0.0, "Gd": 0.0}, "threshold_shift_V": 0.064, "largest_force_left_eV_per_angstrom": 0.135, "dopants": {"Gd": {"effective_coordination_number": 5.02, "oxygen_bond_angstrom": 2.274, "share_of_its_oxygens_on_Si": 0.19, "share_of_its_oxygens_on_Hf": 0.5}, "P": {"effective_coordination_number": 3.97, "oxygen_bond_angstrom": 1.531, "share_of_its_oxygens_on_Si": 0.19, "share_of_its_oxygens_on_Hf": 0.56}}, "Si_O_Si_bridges": 46, "oxygens_on_one_Si": 5, "O_O_bonds": 0}, "structure_from_the_learned_potentials": {"cell_angstrom": [10.5, 10.5, 30.0], "elements": "O O O Si O O O Si Si Si O O O O Si O O O O O O O O O O Si Si O O O Si Si O Si O O Si O O O Si Si Si O Si O O Si O O O O O O O O Si O Si O O Si Si O Si O Si Si O Si O O O Hf O O Hf O O Hf O O O Hf O O Hf Hf Hf O O Hf Hf O O O Hf Hf O O O O O O O Hf O Hf Hf Hf O O O O O O O Hf O O Hf O O Hf O Hf O O O Hf Hf O Hf O O O O O O O O Hf Hf O O O O P O Gd O O O O O O O Gd P O Gd O O P O P Gd O", "tags": "100111011010110110000010100110101110001000001010011100100010110000110111221221111112122221112211212222122111121212221111221121111111212112222121111111111111111111111111", "positions_angstrom": [[0.83, 6.121, 13.987], [8.244, 7.063, 5.196], [1.873, 1.411, 7.015], [3.642, 2.84, 12.095], [6.388, 2.508, 15.248], [2.507, 6.123, 10.116], [1.326, 9.439, 7.284], [6.75, 6.27, 10.795], [9.874, 2.656, 9.631], [7.905, 9.722, 8.491], [8.132, 10.327, 12.083], [9.821, 8.393, 6.474], [7.232, 7.707, 11.449], [2.164, 2.525, 12.713], [4.308, 3.884, 6.404], [1.339, 0.177, 11.676], [5.841, 3.3, 10.18], [9.495, 9.501, 8.821], [7.973, 9.884, 5.281], [5.726, 4.216, 5.681], [7.394, 2.097, 5.548], [3.8, 10.243, 7.509], [9.955, 1.731, 12.657], [7.485, 3.846, 7.598], [7.446, 5.968, 9.365], [7.238, 3.66, 5.985], [0.405, 1.994, 6.764], [0.7, 2.562, 10.548], [7.072, 5.026, 11.811], [1.698, 5.361, 7.751], [3.663, 6.724, 11.088], [2.68, 9.256, 8.132], [3.39, 3.546, 10.654], [2.347, 9.336, 11.394], [8.762, 1.686, 10.313], [7.784, 0.582, 7.611], [1.443, 4.853, 6.221], [3.001, 4.612, 5.71], [3.569, 4.538, 15.713], [8.394, 4.509, 5.206], [8.338, 4.94, 8.456], [3.43, 1.327, 7.405], [1.965, 6.646, 8.69], [0.536, 7.417, 8.747], [7.071, 9.332, 11.347], [4.382, 4.26, 8.008], [9.308, 4.172, 9.507], [0.031, 8.687, 7.877], [7.431, 8.528, 7.453], [2.252, 9.631, 9.692], [5.281, 0.135, 14.22], [3.673, 8.304, 11.039], [0.649, 3.451, 6.128], [0.347, 5.81, 5.417], [6.989, 9.728, 9.792], [4.195, 2.248, 6.317], [9.213, 5.822, 5.732], [9.158, 5.789, 7.359], [6.309, 3.584, 11.748], [9.852, 1.128, 5.884], [4.921, 3.719, 12.685], [0.94, 1.696, 11.912], [8.248, 0.815, 6.057], [3.086, 7.684, 8.072], [8.273, 8.459, 6.038], [10.147, 2.132, 8.16], [2.005, 7.063, 13.396], [4.392, 3.32, 9.375], [3.798, 1.894, 8.877], [8.533, 1.413, 11.897], [1.486, 8.16, 12.281], [5.134, 6.216, 10.642], [9.141, 1.017, 22.528], [5.218, 9.853, 23.229], [7.546, 4.976, 19.46], [3.944, 2.711, 24.426], [5.417, 6.174, 22.916], [2.153, 0.705, 18.694], [9.525, 7.854, 22.105], [3.877, 4.423, 20.295], [9.981, 5.82, 20.841], [3.162, 9.647, 20.384], [9.339, 6.323, 15.959], [2.837, 7.736, 24.173], [8.242, 10.019, 18.786], [1.049, 4.387, 22.733], [5.311, 2.641, 22.886], [7.771, 0.974, 24.064], [0.38, 6.383, 22.716], [9.923, 1.117, 17.93], [10.367, 4.26, 18.702], [7.508, 0.34, 20.472], [2.597, 4.39, 24.036], [3.398, 9.691, 24.621], [8.942, 3.804, 22.315], [7.262, 6.626, 21.933], [10.479, 2.585, 22.993], [4.002, 1.022, 19.76], [6.016, 8.122, 23.718], [6.866, 5.961, 24.414], [3.803, 4.294, 22.391], [6.331, 4.359, 22.509], [1.175, 8.234, 18.042], [8.731, 9.495, 24.027], [1.143, 8.331, 23.263], [3.441, 7.559, 20.425], [7.638, 9.134, 21.422], [8.248, 7.42, 20.425], [9.168, 4.002, 20.334], [7.992, 7.595, 23.588], [10.277, 10.104, 20.534], [9.14, 2.644, 24.546], [5.657, 7.084, 16.641], [1.466, 2.72, 24.598], [1.567, 6.145, 24.477], [1.121, 0.728, 23.058], [5.163, 1.766, 18.114], [0.672, 6.302, 18.918], [0.158, 2.58, 20.715], [4.857, 6.158, 20.845], [10.228, 9.824, 22.465], [3.871, 7.764, 22.515], [5.086, 2.67, 20.65], [5.617, 0.814, 16.163], [6.155, 0.031, 24.804], [6.442, 3.318, 18.863], [5.646, 10.493, 20.116], [2.795, 2.935, 19.327], [1.168, 5.925, 17.032], [1.316, 9.546, 19.464], [3.445, 3.171, 17.069], [2.486, 5.739, 19.803], [7.903, 4.287, 23.912], [9.279, 7.088, 18.718], [6.434, 0.912, 22.5], [1.407, 7.734, 20.591], [3.838, 1.598, 15.998], [6.665, 2.726, 24.394], [9.296, 6.02, 23.924], [3.821, 0.914, 22.55], [4.022, 6.002, 24.435], [0.824, 2.381, 18.731], [2.696, 1.11, 24.197], [7.852, 2.325, 19.953], [2.72, 7.592, 14.768], [5.638, 9.715, 11.991], [4.467, 1.381, 12.072], [5.497, 8.097, 17.814], [4.188, 7.859, 18.565], [7.756, 6.153, 17.316], [3.308, 9.874, 12.834], [7.693, 0.762, 16.732], [3.311, 6.237, 12.653], [6.626, 5.021, 15.134], [1.455, 3.052, 16.911], [7.384, 3.816, 17.121], [4.796, 4.405, 18.466], [4.551, 6.073, 14.882], [8.854, 0.076, 17.458], [8.74, 3.57, 15.06], [0.499, 7.764, 16.015], [5.496, 9.502, 17.207], [9.516, 9.487, 16.632], [7.306, 3.692, 15.523], [6.69, 7.75, 18.751], [4.658, 0.036, 12.851], [0.227, 4.621, 15.554], [7.299, 2.414, 12.304]]}, "structure_after_r2SCAN": {"cell_angstrom": [10.5, 10.5, 30.0], "elements": "O O O Si O O O Si Si Si O O O O Si O O O O O O O O O O Si Si O O O Si Si O Si O O Si O O O Si Si Si O Si O O Si O O O O O O O O Si O Si O O Si Si O Si O Si Si O Si O O O Hf O O Hf O O Hf O O O Hf O O Hf Hf Hf O O Hf Hf O O O Hf Hf O O O O O O O Hf O Hf Hf Hf O O O O O O O Hf O O Hf O O Hf O Hf O O O Hf Hf O Hf O O O O O O O O Hf Hf O O O O P O Gd O O O O O O O Gd P O Gd O O P O P Gd O", "tags": "100111011010110110000010100110101110001000001010011100100010110000110111221221111112122221112211212222122111121212221111221121111111212112222121111111111111111111111111", "positions_angstrom": [[0.492, 6.197, 13.573], [8.244, 7.063, 5.196], [1.873, 1.411, 7.015], [3.609, 2.877, 12.022], [5.866, 3.023, 15.09], [2.521, 6.13, 10.104], [1.326, 9.439, 7.284], [6.759, 6.27, 10.81], [9.864, 2.673, 9.623], [7.905, 9.722, 8.491], [8.145, 10.323, 12.094], [9.821, 8.393, 6.474], [7.244, 7.722, 11.438], [2.155, 2.596, 12.693], [4.308, 3.884, 6.404], [1.342, 0.289, 11.612], [5.841, 3.306, 10.143], [9.495, 9.501, 8.821], [7.973, 9.884, 5.281], [5.726, 4.216, 5.681], [7.394, 2.097, 5.548], [3.8, 10.243, 7.509], [9.937, 1.764, 12.668], [7.485, 3.846, 7.598], [7.421, 5.966, 9.36], [7.238, 3.66, 5.985], [0.405, 1.994, 6.764], [0.672, 2.665, 10.564], [7.095, 4.998, 11.784], [1.698, 5.361, 7.751], [3.637, 6.801, 11.068], [2.68, 9.256, 8.132], [3.36, 3.602, 10.596], [2.295, 9.426, 11.286], [8.778, 1.679, 10.313], [7.784, 0.582, 7.611], [1.443, 4.853, 6.221], [3.001, 4.612, 5.71], [3.169, 4.941, 15.482], [8.394, 4.509, 5.206], [8.338, 4.94, 8.456], [3.43, 1.327, 7.405], [1.965, 6.646, 8.69], [0.536, 7.417, 8.747], [7.073, 9.342, 11.349], [4.382, 4.26, 8.008], [9.294, 4.182, 9.511], [0.031, 8.687, 7.877], [7.431, 8.528, 7.453], [2.221, 9.724, 9.634], [5.108, 0.366, 14.112], [3.639, 8.377, 10.941], [0.649, 3.451, 6.128], [0.347, 5.81, 5.417], [6.989, 9.744, 9.795], [4.195, 2.248, 6.317], [9.213, 5.822, 5.732], [9.158, 5.789, 7.359], [6.301, 3.574, 11.713], [9.852, 1.128, 5.884], [4.904, 3.698, 12.61], [0.921, 1.784, 11.91], [8.248, 0.815, 6.057], [3.086, 7.684, 8.072], [8.273, 8.459, 6.038], [10.147, 2.132, 8.16], [1.67, 7.195, 13.165], [4.389, 3.323, 9.359], [3.798, 1.894, 8.877], [8.528, 1.414, 11.894], [1.315, 8.266, 11.991], [5.129, 6.26, 10.758], [8.591, 1.506, 22.186], [4.667, 10.342, 22.887], [7.049, 5.498, 19.19], [3.393, 3.2, 24.085], [4.866, 6.663, 22.575], [1.639, 1.199, 18.414], [8.988, 8.337, 21.786], [3.327, 4.918, 19.978], [9.457, 6.305, 20.516], [2.673, 10.115, 20.036], [8.915, 6.807, 15.608], [2.287, 8.225, 23.831], [7.739, 10.609, 18.463], [0.499, 4.876, 22.392], [4.76, 3.13, 22.544], [7.22, 1.463, 23.723], [-0.171, 6.872, 22.374], [9.419, 1.69, 17.598], [9.86, 4.748, 18.385], [7.036, 0.849, 20.175], [2.046, 4.879, 23.694], [2.848, 10.18, 24.28], [8.402, 4.296, 21.983], [6.704, 7.133, 21.605], [9.928, 3.074, 22.652], [3.507, 1.508, 19.468], [5.466, 8.611, 23.376], [6.315, 6.45, 24.072], [3.253, 4.783, 22.049], [5.781, 4.848, 22.168], [0.754, 8.697, 17.754], [8.181, 9.984, 23.685], [0.592, 8.82, 22.922], [2.905, 8.037, 20.11], [7.16, 9.63, 21.087], [7.737, 7.883, 20.117], [8.667, 4.487, 20.014], [7.442, 8.084, 23.246], [9.775, 10.596, 20.206], [8.589, 3.133, 24.204], [5.29, 7.704, 16.398], [0.916, 3.209, 24.257], [1.017, 6.634, 24.136], [0.571, 1.217, 22.716], [4.674, 2.296, 17.83], [0.172, 6.786, 18.61], [-0.355, 3.072, 20.409], [4.31, 6.638, 20.525], [9.678, 10.313, 22.123], [3.32, 8.253, 22.173], [4.561, 3.181, 20.345], [5.174, 1.285, 15.94], [5.604, 0.52, 24.462], [5.924, 3.859, 18.635], [5.154, 11.028, 19.832], [2.295, 3.41, 19.028], [0.695, 6.391, 16.751], [0.817, 10.027, 19.151], [2.996, 3.559, 16.781], [1.949, 6.232, 19.509], [7.353, 4.776, 23.57], [8.815, 7.615, 18.411], [5.884, 1.402, 22.158], [0.87, 8.24, 20.287], [3.378, 1.993, 15.683], [6.114, 3.215, 24.053], [8.745, 6.509, 23.582], [3.27, 1.404, 22.209], [3.472, 6.491, 24.094], [0.342, 2.878, 18.429], [2.146, 1.599, 23.855], [7.325, 2.841, 19.684], [2.177, 7.876, 14.562], [5.643, 9.747, 12.014], [4.377, 1.382, 11.868], [5.062, 8.64, 17.616], [3.741, 8.299, 18.284], [7.324, 6.65, 17.0], [3.27, 9.885, 12.738], [7.256, 1.226, 16.347], [3.129, 6.431, 12.621], [6.214, 5.51, 14.988], [1.014, 3.498, 16.633], [6.963, 4.263, 16.923], [4.288, 4.906, 18.182], [4.143, 6.572, 14.777], [8.397, 0.606, 17.142], [8.246, 3.975, 14.821], [0.069, 8.259, 15.711], [5.017, 10.062, 17.084], [9.108, 10.004, 16.392], [6.847, 4.148, 15.341], [6.234, 8.289, 18.557], [4.588, 0.106, 12.725], [-0.226, 5.002, 15.279], [7.258, 2.375, 12.272]]}, "run_times": ["melt and quench of 2 cells with the learned potential PET-MAD, 64 runs (168 atoms): 2,026 to 5,715 s each on 4 vCPUs (AMD EPYC, Intel Xeon).", "r²SCAN relaxation in VASP, 127 runs (168 atoms): 1,042 to 12,945 s each on 16 vCPUs (AMD EPYC, Intel Xeon).", "HSE06 single point in VASP, 4 runs (168 atoms): 2,112 to 3,821 s each on 16 vCPUs (AMD EPYC)."]}